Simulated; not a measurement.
{"formula": "Rb3K2AuSb2", "space_group": "R-3m", "property": "orbital make-up of the electronic states", "method": {"name": "r²SCAN+rVV10, with Löwdin's projections of the states", "program": "our DFT code", "known_error": "In our tests on 61 crystals, our DFT code and VASP agreed within 0.05 eV on a centre and 1 point on a share nine times in ten, but another choice of orbitals often changes a share by 10 to 60% of itself, and typically moves a centre by 0.1 eV, or by 0.3 for an early metal's d and 0.7 for a metal's p."}, "notes": ["Our DFT code projects the states on free atoms' orbitals, made orthogonal by Löwdin's method, and our own script averages over energy, so counts and shares are approximate.", "A shell's centre is the mean energy of the middle 80% of its filled states, over all its element's atoms, and its marks are the means around their 10% and 90% points. Its count includes its share of the bonds, so a formally empty shell has one too.", "The shares of the highest filled and the lowest empty state are means over any states that are degenerate with them. Those within 0.3 eV can differ, since a flatter band nearby can outweigh that state.", "These states are calculated without spin–orbit coupling, which would split Au 5d, Rb 4p and Sb 5p.", "The remaining notes are on the crystal's structure and ground state.", "The gap in r²SCAN+rVV10 is typically 20 to 30% too narrow, by our tests.", "With spin–orbit coupling a gap in r²SCAN+rVV10 is usually too narrow, so it needn't be nearer the real one than the gap without."], "caution": "Some of these results are doubtful; see the notes after them.", "values": {"filled_shells": {"Rb 4p": {"electrons_per_atom": 6.0, "centre_eV": -12.46, "lower_mark_eV": -12.7, "upper_mark_eV": -12.2}, "K 3p": {"electrons_per_atom": 6.0, "centre_eV": -14.79, "lower_mark_eV": -14.9, "upper_mark_eV": -14.7}, "Au 5d": {"electrons_per_atom": 9.8, "centre_eV": -3.77, "lower_mark_eV": -4.1, "upper_mark_eV": -3.3}, "Sb 5s": {"electrons_per_atom": 1.8, "centre_eV": -8.13, "lower_mark_eV": -8.5, "upper_mark_eV": -6.0}, "Sb 5p": {"electrons_per_atom": 4.6, "centre_eV": -0.9, "lower_mark_eV": -3.0, "upper_mark_eV": -0.2}}, "shares_within_0.3_eV_of_the_valence_band_top_percent": {"Sb 5p": 84, "Au 5d": 7, "the rest": 9}, "shares_within_0.3_eV_of_the_conduction_band_bottom_percent": {"Sb 5p": 8, "Sb 5s": 7, "Au 5d": 1, "the rest": 84}, "shares_of_the_highest_filled_state_percent": {"Sb 5p": 87, "Au 5d": 7, "the rest": 6}, "shares_of_the_lowest_empty_state_percent": {"Sb 5s": 31, "Au 5d": 5, "Sb 5p": 4, "the rest": 60}}, "structure": {"cell": {"a": 6.016, "c": 28.842}, "sites": [["Rb", "3a", 0, 0, 0], ["Rb", "6c", 0, 0, 0.1362], ["K", "6c", 0, 0, 0.2841], ["Au", "3b", 0, 0, 0.5], ["Sb", "6c", 0, 0, 0.408]], "relaxed_in": "r²SCAN+rVV10", "starting_structure": "a calculated one from the Open Quantum Materials Database"}, "ground_state": {"method": "r²SCAN+rVV10", "program": "our DFT code", "energy_above_hull_meV_per_atom": 0, "magnetic_order": "none"}, "notes_on_the_results": {"notes": ["Energies are from the valence-band top, and states are counted down to −12 eV, or −17 for Rb 4p, K 3p, Sb 5s and Sb 5p. A shell may have gaps between its marks, so its centre is a mean and needn't be a level. Weight in a distant band can pull a mark far out, and the centre too.", "The highest energy at which Rb 4p holds most of the states is −12.17 eV, and the next band begins 3.50 eV above that. The highest energy at which K 3p holds most of the states is −14.72 eV, and the next band begins 1.95 eV above that.", "The rest of the states lies in shells that aren't named, such as most elements' outer s, or in no orbital, as between the atoms. At the conduction-band bottom it is so large that the named shells are a poor description. Most metals' empty p shells aren't projected on, so their neighbours' counts and shares take in part of that weight."]}, "run_times": {"this_property": ["Our DFT code, r²SCAN+rVV10 single point with density of states (8 atoms, 5×5×5 k-mesh, 11×11×11 k-mesh for the density of states): 12 s on 16 vCPUs (AMD EPYC)."]}}